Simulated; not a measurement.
{"formula": "YTaO4", "space_group": "P2/c", "property": "point defect", "of": {"defect": "Cl on O's site", "site": ["O", "4g", 0.2512, 0.0841, 0.5994]}, "method": {"name": "HSE06 supercell at one k-point, with the atoms held where r²SCAN left them after a search in PBEsol, and corrected for its size", "program": "VASP 6.6.1, with our DFT code for the band gap and the permittivities, and pydefect 0.10.1 for the correction", "known_error": "Twenty donors' levels were 0.13 eV from measured ones on average, but the eight deeper than 0.1 eV were 0.3 off and the worst 1.2."}, "notes": ["Only the nearest neighbours are listed, so longer bonds may be left out.", "In such a compound of Ta, HSE06's gap may be too wide as well as too narrow, and the levels' depths err with it.", "The remaining notes are on the crystal's structure and ground state.", "In a wide-gap oxide of Ti, V, Nb, Ta, Mo or W, the gap in r²SCAN is typically 0 to 15% below the measured edge of absorption, by our tests."], "structure": {"cell": {"a": 5.115, "b": 5.459, "c": 5.305, "beta": 96.46}, "sites": [["Y", "2e", 0, 0.234, 0.25], ["Ta", "2f", 0.5, 0.6947, 0.25], ["O", "4g", 0.2512, 0.0841, 0.5994], ["O", "4g", 0.2683, 0.4367, 0.9925]], "relaxed_in": "r²SCAN", "starting_structure": "a measured one from the Crystallography Open Database"}, "values": {"host_band_gap_eV": 5.67, "stable_charges": [1, 0, -1], "transition_levels": [{"charges": "+1/0", "above_valence_band_eV": 4.72, "below_conduction_band_eV": 0.96}, {"charges": "0/-1", "above_valence_band_eV": 5.0, "below_conduction_band_eV": 0.67}]}, "ground_state": {"method": "r²SCAN", "program": "our DFT code", "energy_above_hull_meV_per_atom": 0, "magnetic_order": "none"}, "notes_on_the_results": {"notes": ["Charges from +1 to −1 were calculated, in a supercell of 72 atoms whose images lie 9.5 Å apart. There, at one mean-value k-point, away from Γ, VASP relaxed ten defect structures with PBEsol, and then, with r²SCAN, the best at each charge that the defect held. A relaxation stops, often at its first step in the second functional, once it is predicted to gain under 4 meV more in the first or 8 meV in the second, and that gain is counted. One that runs out of steps may have up to 50 meV left. The size correction (after Kumagai and Oba) uses a static permittivity of 13 to 21 by axis. Of two sites it is on the one that is lowest at a charge of +1, by 0.45 eV in PBEsol. Its other charges were started only there, and on another site its levels may differ.", "VASP then ran HSE06 on three of the defect's structures and on the perfect cell, with the atoms held. Those are the states that were stable in r²SCAN or might become so, and the hybrid hasn't tested any other charge. The valence-band top is the perfect cell's highest level, moved by r²SCAN's step from its k-point to the true top, and the gap of 5.7 eV is HSE06's by our DFT code. These values leave out spin–orbit coupling, which narrows the ground state's gap by 0.03 eV.", "As the Fermi level rises through the gap, the defect's charge goes from +1 to 0, then −1. (+1/0) lies 4.72 eV above the valence-band top and 0.96 eV below the conduction-band bottom. (0/−1) lies 5.00 eV above the valence-band top and 0.67 eV below the conduction-band bottom.", "Counting from the valence-band top, the study from r²SCAN's energies, in the same gap, has (+1/0) at 4.77 eV; (0/−1) at 4.92 eV.", "At a charge of +1, it has 1 Ta at 2.35 Å, 2 Y at 2.60 Å and 5 O at 2.78 to 2.83 Å, where O had 1 Ta at 1.87 Å, 2 Y at 2.29 to 2.35 Å and 5 O at 2.68 to 2.90 Å. At a charge of 0, with one unpaired electron and 80% of the atoms' spin on one Ta, it has 1 Ta at 2.36 Å, 2 Y at 2.57 to 2.60 Å and 5 O at 2.75 to 2.86 Å, where O had 1 Ta at 1.87 Å, 2 Y at 2.29 to 2.35 Å and 5 O at 2.81 to 3.01 Å, and lies 0.3 Å off the site. At a charge of −1, it has 2 Ta at 2.46 to 2.93 Å, 2 Y at 2.57 to 2.65 Å and 8 O at 2.77 to 2.96 Å, where O had 1 Ta at 1.87 Å, 2 Y at 2.29 to 2.35 Å and 7 O at 2.68 to 3.01 Å, and lies 0.4 Å off the site, and one O atom has moved 0.7 Å off its site.", "At a charge of −1 the extra electrons spread widely from each of the search's usual starting structures that settled in PBEsol, whose conduction band lies too low. So four distorted starting structures were relaxed again at a k-point where that band lies 0.19 eV higher. The lowest structure that kept those electrons localised was relaxed in r²SCAN at the usual k-point, and kept them there too."]}, "run_times": {"this_property": ["Our DFT code, r²SCAN single point (12 atoms, 72 k-points): 7 s on 4 vCPUs (AMD EPYC).", "Our DFT code, HSE06 single point with band energies (12 atoms, 40 k-points, bands at 4 k-points): 84 s on 16 vCPUs (Intel Xeon).", "Our DFT code, r²SCAN single point with band energies (12 atoms, 126 k-points, bands at 4 k-points): 8 s on 4 vCPUs (AMD EPYC).", "Our DFT code, r²SCAN DFPT Γ-point phonons, permittivity and Born charges with their ground state (12 atoms, 72 k-points, further k-points of its own for the field's response): 16 s on 16 vCPUs (AMD EPYC).", "pydefect, finite-size charge corrections, 12 runs: 2 to 3 s each on 4 vCPUs, summing to 26 s.", "Its runs, timed or not, include those on the perfect crystal, and the semilocal search for the defect's structures."]}}